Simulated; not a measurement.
{"formula": "ZnSn3(P2O7)2", "space_group": "P2_1/c", "property": "refractive index and optical absorption", "method": {"name": "r²SCAN by independent particles, moved to HSE06's gap, without excitons, local fields, phonons or spin–orbit coupling", "program": "dft", "known_error": "In our tests on 54 crystals with direct gaps over 1.2 eV, it missed the refractive index measured below the gap by 3% on average, while Abbe numbers were about a quarter too high, and absorption near the edge was often only half the measured."}, "notes": ["Local fields, which are strong in a molecule or a molecular ion, would lower the index most along its bonds, and can halve the birefringence.", "The onsets share the error of HSE06's gap. In our tests on 31 oxides and halides of Zn, Cd, Ga, In, Ge, Sn or Sb, HSE06's gap was nearly always narrower than the measured one, by 0.55 eV on average.", "Coordinates of k are in the reciprocal axes of the conventional cell.", "The remaining notes are on the crystal's structure and ground state.", "The gap of an oxide of Zn, Cd, In or tetravalent Sn in r²SCAN is often half the real one."], "structure": {"cell": {"a": 8.476, "b": 7.509, "c": 9.747, "beta": 102.37}, "sites": [["Zn", "2a", 0, 0, 0], ["Sn", "2b", 0.5, 0, 0], ["Sn", "4e", 0.2952, 0.1403, 0.4692], ["P", "4e", 0.0574, 0.0554, 0.697], ["P", "4e", 0.3078, 0.7134, 0.1752], ["O", "4e", 0.0921, 0.0865, 0.8556], ["O", "4e", 0.1305, 0.6336, 0.1739], ["O", "4e", 0.1209, 0.5402, 0.866], ["O", "4e", 0.14, 0.1969, 0.6236], ["O", "4e", 0.2682, 0.6105, 0.5979], ["O", "4e", 0.388, 0.5765, 0.0938], ["O", "4e", 0.4041, 0.7258, 0.3235]], "relaxed_in": "r²SCAN", "starting_structure": "a calculated one from the Materials Project"}, "values": {"refractive_index_at_long_wavelengths": 1.97, "electronic_permittivity": 3.89, "refractive_index_at_589_nm": 2.11, "refractive_index_at_589_nm_by_polarisation": {"at 6° from c": 1.89, "nearly perpendicular to the bc plane": 2.1, "along b": 2.32}, "birefringence_at_long_wavelengths": 0.26, "birefringence_at_589_nm": 0.437, "abbe_number": 6.4, "onset_of_direct_absorption_at_1_per_μm_eV": 3.05, "onset_above_band_gap_eV": 0.12, "onset_of_direct_absorption_at_10_per_μm_eV": 3.05, "direct_absorption_at_589_nm_per_μm": 0, "efficiency_of_an_ideal_solar_cell_0.5_μm_thick_by_direct_absorption_percent": 3.0}, "ground_state": {"method": "r²SCAN", "program": "dft", "energy_above_hull_meV_per_atom": 88, "magnetic_order": "none"}, "notes_on_the_results": {"notes": ["Every transition is moved up by 0.62 eV, which makes the least direct gap 3.05 eV, as in HSE06. The band gap in HSE06 is 2.93 eV, and without phonons nothing is absorbed between the two.", "The transition across r²SCAN's least direct gap, at the zone-boundary point k = (0.5, 0, 0), is allowed: its Kane energy 2|p|²/m is 1.98 eV, as a mean over polarisations. That is summed over the 2 transitions within about 0.03 eV of the lowest. Another strong transition lies only 0.09 eV higher, and isn't counted.", "Some polarisation reaches 1 per μm at 3.05 eV, and at 3.25 eV all of them do, a spread of 0.20 eV. The first polarisation lies along b and the last at 11° from c, 90° apart.", "Up to 10 eV, the mean ε₂, smoothed by 0.1 eV, has peaks of 6.4 at 3.2 eV, 1.7 at 4.6 eV and 3.6 at 6.9 eV.", "Sunlight (AM1.5G) offers 2.3 mA/cm² above the band gap of 2.93 eV, of which a film 500 nm thick on a mirror, with no reflection at its front, absorbs 1.3 by direct transitions. With only the radiative loss of a perfect absorber with that gap, a film's efficiency would be 3.0%.", "Spin–orbit coupling, which is left out, narrows the band gap by 0.05 eV, but hardly changes the least direct one."]}, "run_times": {"this_property": ["HSE06 single point with band energies, 2 runs (44 atoms, 18 k-points): 39 s (bands at 1 k-point) and 80 s (bands at 6 k-points) on 32 vCPUs (Intel Xeon).", "r²SCAN single point with independent-particle optics (44 atoms, 36 k-points, 18-point k-mesh for the optics, 288 bands, k·p interpolation between the k-points): 31 s on 16 vCPUs (AMD EPYC).", "r²SCAN single point with independent-particle optics (44 atoms, 36 k-points, 1 k-point for the optics, 62 empty bands): 18 s on 16 vCPUs (AMD EPYC).", "Together these used 77 vCPU-minutes."]}}